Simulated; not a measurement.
{"formula": "CeAs2O6F2", "space_group": "P-3m1", "property": "refractive index and optical absorption", "method": {"name": "r²SCAN+rVV10 by independent particles, moved to HSE06's gap, without excitons, local fields, phonons or spin–orbit coupling", "program": "dft", "known_error": "In our tests on 54 crystals with direct gaps over 1.2 eV, it missed the refractive index measured below the gap by 3% on average, while Abbe numbers were about a quarter too high, and absorption near the edge was often only half the measured."}, "notes": ["Local fields would lower the index and the absorption most for light polarised perpendicular to its layers. In our tests on four layered semiconductors, that index less the one within the layers was 0.2 to 0.6 too high, so a large birefringence may be half the real one, and a small one many times too small or of the wrong sign. r²SCAN+rVV10 misplaces the f levels of Ce, so the transitions from or to them are unreliable.", "The onsets share the error of HSE06's gap. In our three tests on gaps that end in an empty f level, HSE06 without spin–orbit coupling lay 0 to 1.1 eV above the measured optical gap.", "The remaining notes are on the crystal's structure and ground state.", "The gap in r²SCAN+rVV10 is typically 20 to 30% too narrow, by our tests."], "caution": "Some of these results are doubtful; see the notes after them.", "structure": {"cell": {"a": 6.018, "c": 5.099}, "sites": [["Ce", "1a", 0, 0, 0], ["As", "2d", "1/3", "2/3", 0.3157], ["O", "6i", 0.1788, 0.8212, 0.2383], ["F", "2d", "1/3", "2/3", 0.6518]], "relaxed_in": "r²SCAN+rVV10", "starting_structure": "a calculated one, made by putting other elements into a structure from the Materials Project or the Crystallography Open Database and relaxing it with the learned potential PET-OMat"}, "values": {"refractive_index_at_long_wavelengths": 1.8, "electronic_permittivity": 3.23, "refractive_index_at_589_nm": 1.85, "refractive_index_at_589_nm_by_polarisation": {"across c": 1.9, "along c": 1.74}, "birefringence_at_long_wavelengths": 0.145, "birefringence_at_589_nm": 0.165, "abbe_number": 20, "onset_of_direct_absorption_at_1_per_μm_eV": 3.77, "onset_above_band_gap_eV": 0.21, "onset_of_direct_absorption_at_10_per_μm_eV": 3.93, "direct_absorption_at_589_nm_per_μm": 0, "efficiency_of_an_ideal_solar_cell_0.5_μm_thick_by_direct_absorption_percent": 0.3}, "ground_state": {"method": "r²SCAN+rVV10", "program": "dft", "energy_above_hull_meV_per_atom": 60, "magnetic_order": "none"}, "notes_on_the_results": {"notes": ["Every transition is moved up by 1.61 eV, which makes the least direct gap 3.60 eV, as in HSE06. The band gap in HSE06 is 3.56 eV, and without phonons nothing is absorbed between the two.", "The transition across r²SCAN+rVV10's least direct gap, at Γ, is forbidden or nearly so: its Kane energy 2|p|²/m is under 0.01 eV. No transition at that point up to 3.0 eV higher has a mean Kane energy of 1 eV.", "Some polarisation reaches 1 per μm at 3.76 eV, and at 3.90 eV all of them do, a spread of 0.14 eV. By axis, it is first reached at 3.76 eV across c and 3.90 eV along c.", "Up to 11 eV, the mean ε₂, smoothed by 0.1 eV, has peaks of 2.7 at 4.2 eV, 2.4 at 5.2 eV, 0.96 at 7.1 eV and 3.7 at 10.1 eV.", "Spin–orbit coupling, which is left out, narrows the band gap by 0.09 eV, and may move the onsets by as much.", "The remaining notes are on the crystal's structure and ground state.", "The crystal's relaxation moved far from the starting structure."]}, "run_times": {"this_property": ["HSE06 single point with band energies (11 atoms, 80 k-points, bands at 4 k-points): 84 s on 16 vCPUs (Intel Xeon).", "r²SCAN+rVV10 single point with independent-particle optics (11 atoms, 150 k-points, 93 bands, k·p interpolation between the k-points): 68 s on 4 vCPUs (Intel Xeon).", "r²SCAN+rVV10 single point with independent-particle optics (11 atoms, 150 k-points, 1 k-point for the optics, 29 empty bands): 51 s on 4 vCPUs (Intel Xeon).", "Together these used 30 vCPU-minutes."]}}